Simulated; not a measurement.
{"formula": "Co2SiO4", "space_group": "Pnma", "property": "sound speeds, the Debye temperature, and rough estimates of the thermal conductivity", "method": {"name": "Christoffel's equation for sound, starting from the crystal as relaxed in r²SCAN", "program": "VASP 6.6.1", "run_in": "r²SCAN", "by_quantity": ["Debye temperature, longitudinal speed of sound, transverse speed of sound: r²SCAN, from the elastic constants"], "in_general": "The elastic constants, from strained cells in the ground state's own method, give the speeds and the Debye temperature. Cahill's model gives the conductivity of a glass, and Slack's formula a rough one for the crystal, with no scattering calculated and the anharmonicity guessed from Poisson's ratio. In our test on 51 measured crystals, with r²SCAN's elastic constants, Slack's was typically off by a factor of 2.6, either way. The ground state's own program gives the stresses. Our own scripts fit the elastic constants to them, and apply the published formulas."}, "values": {"longitudinal_sound_speed_of_a_polycrystal_in_km/s": 7.02, "shear_sound_speed_of_a_polycrystal_in_km/s": 3.63, "Debye_mean_of_the_sound_speeds_in_km/s": 4.04, "highest_sound_speed_in_any_direction_in_km/s": 8.03, "lowest_sound_speed_in_any_direction_in_km/s": 3.27, "acoustic_impedance_of_a_polycrystal_in_MRayl": 33.5, "Debye_temperature_from_the_elastic_constants_in_K": 551, "least_lattice_thermal_conductivity_at_300_K_by_Cahill's_model_in_W/(m_K)": 1.32, "lattice_thermal_conductivity_at_300_K_by_Slack's_formula_in_W/(m_K)": 3.4}, "structure": {"cell": {"a": 10.219, "b": 5.979, "c": 4.784}, "sites": [["Co", "4a", 0, 0, 0], ["Co", "4c", 0.2249, 0.25, 0.4926], ["Si", "4c", 0.4054, 0.25, 0.9277], ["O", "4c", 0.0532, 0.25, 0.7141], ["O", "4c", 0.4078, 0.25, 0.2673], ["O", "8d", 0.164, 0.5323, 0.2804]], "relaxed_in": "r²SCAN", "starting_structure": "a measured one from the Crystallography Open Database"}, "notes_on_the_results": {"notes": ["Sound, from the elastic constants by VASP's r²SCAN: in a polycrystal 7.02 km/s lengthwise and 3.63 in shear, from a bulk modulus of 152 GPa, a shear modulus of 62.9 GPa and a density of 4.77 g/cm³. Its acoustic impedance is 33.5 MRayl.", "The three waves' speeds in km/s are 6.44, 3.68 and 3.27 along a; 6.96, 3.75 and 3.27 along b; 8.03, 3.75 and 3.68 along c. Over all directions they range from 3.27 to 8.03.", "Debye temperature: 551 K, from a mean speed of 4.04 km/s, which is over the single crystal's directions and weights the slowest waves most.", "Cahill's model gives 1.32 W/(m K) at 300 K for the conductivity that its lattice would have as a glass, which is roughly the least that it could have.", "Slack's formula gives 3.4 W/(m K) at 300 K, for 28 atoms in the primitive cell and a Grüneisen parameter of 1.89, which is only guessed from Poisson's ratio, 0.32. No scattering of phonons was calculated."]}, "run_times": {"this_calculation": ["The learned potential PET-OMat, finite-difference Hessian to precondition DFT's relaxation, 13 runs (28 atoms): 16 to 19 s each on 4 vCPUs (AMD EPYC), summing to 3.8 min.", "VASP, r²SCAN relaxation in a fixed cell for the elastic constants, 13 runs (28 atoms, 72 k-points, spin-polarised): from 41 min to 2.1 h (both of those: 3 steps) on 32 vCPUs, summing to 17 h.", "Together these used 546 vCPU-hours."]}}